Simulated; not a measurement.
{"material": "amorphous Hf₅₈Ta₃₁Nb₁₁ oxide", "family": "amorphous high-κ oxides", "design": {"base": "Hf", "second": "Ta", "second_percent": 31, "third": "Nb", "third_percent": 11, "fourth": null, "fourth_percent": 0, "nitrogen": 0}, "nominal_atomic_percent": {"Hf": 18.07, "Nb": 3.43, "O": 68.85, "Ta": 9.66}, "method": "One cell of this glass, which learned potentials quenched from the melt and DFT then relaxed. One cell's values scatter about the glass's. Springs kept the hot anions from pairing. So fast a quench leaves more disorder than a real glass has, and the composition may really crystallise or unmix. VASP then calculated the cells in r²SCAN+rVV10 at one k-point, without spin. A cell counts as relaxed if no force is over 0.15 eV/Å. A learned potential proposes how the ions follow a strain or a field, and directions in which it slides are pinned. That can leave one cell's modulus a fifth too high. The moduli are Voigt's averages, an upper bound. Neighbours are counted within 1.32 times the cation's usual distance to its three nearest anions, and their means are over the cations. The mean bond length averages each kind of bond's median. The formation energy is from the elements' crystals and molecules, whose runs had their own cutoff and k-meshes, with no correction. The electrons' responses are plain r²SCAN's. The spectrum is of independent electrons on a finer mesh, with the empty bands raised by HSE06's shift. Tauc's line is fitted where α is 30,000 to 200,000 per cm, and no gap is given where it ends well below the cells' lowest transitions. The index is at 633 nm, from ε∞ in a finite field, with that spectrum's dispersion.", "check_against_measurements": {"summary": "Against measurements on dense films and bulk glasses of oxides and oxynitrides, this method's mean error, and its root-mean-square error in a change, were: density 1% low and 5% (45 cases); Young's modulus 18% low and 21% (29 cases); index 1% high and 3% (34 cases); dielectric constant κ 3% low and 37% (76 cases); Tauc gap 13% low and 23% (31 cases, and 1 with no value). Over amorphous materials of all sorts, they were 1% high and 2% for 50 bond lengths, and 1% high and 13% for 53 coordination numbers. No formation energy or thermal conductivity was compared.", "properties": {"density": {"bar": "met", "least_change_taken_as_resolved": "12%"}, "Young's modulus": {"bar": "missed, with an error in a change of 21% (23% among films), against a bar of 11% and 64% for predicting no change", "least_change_taken_as_resolved": "26%"}, "refractive index": {"bar": "missed, with an error in a change of 4.1% among films, against a bar of 3.5% and 19% for predicting no change", "least_change_taken_as_resolved": "7%"}, "dielectric constant κ": {"bar": "missed, with an error in a change of 37% (45% among films), against a bar of 15% and 90% for predicting no change", "least_change_taken_as_resolved": "57%"}, "Tauc gap": {"bar": "missed, with an error in a change of 23%, against a bar of 9% and 39% for predicting no change", "least_change_taken_as_resolved": "26%"}, "mean bond length": {"bar": "missed, with an error in a change of 2.7% among films, against a bar of 2% and 22% for predicting no change", "least_change_taken_as_resolved": "4%"}, "mean coordination number": {"bar": "missed, with an error in a change of 13% (15% among films), against a bar of 10% and 69% for predicting no change", "least_change_taken_as_resolved": "17%"}}}, "atoms_in_the_cell": {"Hf": 18, "Nb": 3, "O": 66, "Ta": 9}, "density_g_per_cm3": 8.247, "youngs_modulus_gpa": 106.528, "mean_coordination": 5.833, "mean_bond_length_angstrom": 2.042, "formation_energy_ev_per_atom": -3.39, "static_dielectric_constant": 19.834, "refractive_index": 2.102, "tauc_gap_ev": 4.646, "bulk_modulus_gpa": 103.463, "shear_modulus_gpa": 40.097, "electronic_dielectric_constant": 4.261, "hse06_gap_between_levels_at_gamma_ev": 4.435, "failures": [], "structure_from_the_learned_potential": {"cubic_cell_side_angstrom": 10.8, "positions_angstrom": {"Hf": [[5.858, 3.658, 10.741], [1.977, 1.614, 2.657], [0.454, 6.599, 10.264], [6.146, 4.958, 3.043], [8.484, 0.897, 10.387], [0.635, 5.099, 7.103], [6.306, 9.307, 10.655], [7.013, 0.229, 5.312], [7.589, 6.311, 10.163], [1.775, 1.356, 6.755], [0.402, 8.886, 7.837], [0.585, 5.561, 3.22], [0.448, 9.66, 0.6], [9.45, 4.243, 1.067], [8.702, 8.464, 2.031], [2.246, 8.493, 4.529], [5.641, 8.28, 4.356], [5.802, 1.285, 2.213]], "Nb": [[2.833, 3.717, 5.028], [4.955, 5.133, 6.489], [8.082, 3.481, 7.712]], "O": [[6.579, 4.319, 6.731], [9.481, 5.505, 10.308], [6.313, 7.732, 9.1], [2.617, 1.98, 8.666], [9.683, 6.799, 3.009], [3.599, 0.52, 6.427], [9.742, 3.958, 3.119], [7.242, 7.734, 0.81], [3.928, 8.827, 3.17], [5.56, 5.765, 10.709], [7.397, 10.15, 9.17], [1.513, 2.552, 0.861], [10.24, 0.035, 10.216], [3.741, 8.024, 8.41], [2.566, 5.291, 6.118], [1.864, 8.46, 6.502], [6.677, 9.341, 6.251], [6.004, 10.457, 3.754], [8.851, 2.786, 5.8], [10.081, 7.922, 0.678], [7.528, 4.871, 1.286], [0.475, 5.324, 1.244], [2.004, 6.763, 3.716], [4.444, 5.48, 8.244], [4.018, 3.105, 6.638], [5.544, 6.771, 3.024], [5.081, 10.504, 1.015], [1.942, 8.3, 1.324], [8.793, 7.58, 9.065], [10.138, 9.885, 2.392], [1.695, 10.327, 3.72], [1.835, 3.882, 3.396], [4.051, 8.886, 5.59], [4.612, 4.398, 4.488], [6.711, 1.823, 0.454], [7.322, 2.103, 3.503], [1.864, 10.362, 8.041], [4.726, 10.571, 8.502], [6.353, 1.518, 6.659], [1.101, 4.469, 9.158], [0.932, 8.589, 9.736], [5.424, 3.421, 1.953], [9.364, 9.567, 7.398], [0.322, 0.253, 6.041], [2.52, 6.323, 10.343], [7.309, 4.397, 9.311], [7.758, 8.163, 3.916], [10.764, 1.529, 3.488], [7.807, 10.186, 1.017], [2.133, 0.024, 1.166], [2.379, 1.875, 4.793], [5.464, 2.543, 9.083], [9.545, 4.522, 7.635], [8.844, 0.322, 4.594], [4.414, 8.306, 0.162], [10.757, 8.576, 4.795], [3.802, 3.812, 10.558], [8.457, 1.94, 8.614], [10.502, 5.697, 5.264], [5.459, 6.725, 5.754], [0.431, 6.823, 8.117], [3.903, 1.451, 2.668], [9.355, 2.422, 0.551], [1.143, 3.241, 6.45], [8.248, 7.217, 6.484], [7.666, 5.274, 4.35]], "Ta": [[2.185, 3.198, 10.046], [4.791, 1.587, 7.704], [3.432, 9.378, 1.465], [3.49, 9.521, 7.358], [4.178, 6.708, 9.739], [9.112, 2.412, 4.052], [7.814, 8.64, 7.864], [8.82, 6.641, 4.807], [10.636, 10.361, 4.32]]}}, "structure_relaxed_by_dft": {"cubic_cell_side_angstrom": 10.753, "positions_angstrom": {"Hf": [[5.78, 3.629, 10.739], [1.909, 1.694, 2.623], [0.348, 6.562, 10.085], [6.171, 4.812, 3.118], [8.464, 0.88, 10.348], [0.628, 5.093, 7.016], [6.308, 9.238, 10.626], [7.081, 0.182, 5.382], [7.488, 6.236, 10.115], [1.766, 1.349, 6.715], [0.378, 8.91, 7.689], [0.605, 5.534, 3.107], [0.494, 9.583, 0.543], [9.382, 4.2, 1.075], [8.703, 8.394, 2.001], [2.479, 8.425, 4.406], [5.71, 8.164, 4.359], [5.807, 1.293, 2.228]], "Nb": [[2.832, 3.707, 4.993], [4.862, 5.126, 6.581], [8.025, 3.463, 7.661]], "O": [[6.497, 4.255, 6.728], [9.359, 5.43, 10.255], [6.253, 7.691, 9.079], [2.49, 1.998, 8.641], [9.661, 6.736, 2.938], [3.577, 0.516, 6.394], [9.816, 3.933, 3.099], [7.237, 7.65, 0.824], [4.11, 8.841, 3.134], [5.476, 5.743, 10.739], [7.36, 10.103, 9.147], [1.451, 2.671, 0.88], [10.2, 0.022, 10.135], [3.608, 7.953, 8.383], [2.627, 5.276, 6.155], [1.828, 8.517, 6.303], [6.661, 9.239, 6.237], [6.074, 10.551, 3.795], [8.797, 2.746, 5.789], [10.08, 7.853, 0.645], [7.419, 4.737, 1.317], [0.456, 5.303, 1.147], [2.039, 6.699, 3.678], [4.457, 5.522, 8.324], [3.97, 3.073, 6.667], [5.562, 6.621, 3.086], [5.164, 10.577, 0.882], [2.072, 8.499, 1.408], [8.764, 7.504, 9.053], [10.159, 9.789, 2.379], [1.696, 10.149, 3.738], [1.901, 3.86, 3.32], [4.133, 8.817, 5.586], [4.61, 4.312, 4.514], [6.76, 1.871, 0.515], [7.336, 2.302, 3.404], [1.861, 10.321, 8.005], [4.711, 10.484, 8.444], [6.369, 1.508, 6.667], [1.053, 4.543, 9.053], [0.891, 8.532, 9.604], [5.239, 3.29, 2.01], [9.26, 9.581, 7.389], [0.323, 0.198, 6.019], [2.426, 6.341, 10.358], [7.199, 4.343, 9.28], [7.73, 8.157, 3.867], [0.032, 1.475, 3.47], [7.802, 10.126, 1.038], [1.959, 0.2, 1.115], [2.457, 1.867, 4.724], [5.388, 2.445, 9.129], [9.479, 4.524, 7.568], [8.826, 0.369, 4.462], [4.369, 8.413, 0.213], [10.232, 8.499, 4.898], [3.738, 3.804, 10.501], [8.436, 1.94, 8.589], [10.531, 5.677, 5.187], [5.427, 6.663, 5.774], [0.381, 6.85, 7.922], [3.804, 0.926, 2.576], [9.379, 2.382, 0.564], [1.132, 3.228, 6.312], [8.205, 7.162, 6.489], [7.721, 5.296, 4.335]], "Ta": [[2.101, 3.256, 9.992], [4.781, 1.56, 7.674], [3.476, 9.735, 1.573], [3.47, 9.454, 7.319], [4.101, 6.793, 9.849], [9.11, 2.407, 4.033], [7.766, 8.564, 7.86], [8.88, 6.698, 4.81], [10.582, 10.222, 4.293]]}}, "run_times": ["melt and quench on the learned potential PET-MAD-S 1.6 (with VASP's single points, to correct its pressure), 6 runs (96 to 103 atoms): 7,027 to 13,210 s each on 4 vCPUs (AMD EPYC).", "r²SCAN+rVV10 relaxation in VASP, 6 runs (96 to 103 atoms): 538 to 1,290 s each on 16 vCPUs (AMD EPYC, Intel Xeon).", "r²SCAN response to a field in VASP, 4 runs (96 to 103 atoms): 1,152 to 2,852 s each on 16 vCPUs (AMD EPYC, Intel Xeon).", "r²SCAN+rVV10 force constants in VASP, 4 runs (96 to 103 atoms): 725 to 1,122 s each on 16 vCPUs (AMD EPYC).", "r²SCAN+rVV10 elastic constants in VASP, 6 runs (96 to 103 atoms): 979 to 1,627 s each on 16 vCPUs (AMD EPYC, Intel Xeon).", "HSE06 levels in VASP, 4 runs (96 to 103 atoms): 155 to 400 s each on 16 vCPUs (AMD EPYC, Intel Xeon).", "r²SCAN optical spectrum in VASP, 4 runs (96 to 103 atoms): 604 to 1,166 s each on 16 vCPUs (AMD EPYC, Intel Xeon)."]}